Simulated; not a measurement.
{"formula": "ScMg3", "space_group": "P4/mmm", "property": "magnetic ground state among collinear orders", "method": {"name": "r²SCAN", "program": "dft", "known_error": "On metals with no moment on V to Ni or in an f shell in our tests, it told rightly whether a magnet has a net moment or is an antiferromagnet in 4 of 7, gave moments to 7 of 18 that have no magnetic order, and made weak magnets' moments several times too large. Its competing phases and elements may have used any of our builds. Put on one zero, their energies agreed within 0.13 meV per atom in nine of ten, but about one magnetic run in fifty ended in another state."}, "notes": ["The moments are spins alone, and a site's is that within a sphere whose radius is about 0.4 of its atom's shortest bond.", "The polarisation is averaged over about 0.1 eV."], "caution": "Some of these results are doubtful; see the notes after them.", "values": {"magnetic_order": "ferromagnetic", "kind_of_order_is_decided_in_this_method": false, "net_moment_μB_per_formula_unit": 0.64, "magnetisation_T": 0.08, "site_moments_μB": {"Sc": 0.41}, "spin_polarisation_at_fermi_level_percent": 24, "list_of_orders": [{"order": "parallel spins", "energy_meV_per_magnetic_atom": 0}, {"order": "spins opposed in none of the Sc–Sc pairs at 3.23 Å and all at 8.80 Å", "energy_meV_per_magnetic_atom": 1.0}, {"order": "spins opposed in half of the Sc–Sc pairs at 3.23 Å and all at 8.80 Å (0.2 μB on Sc)", "energy_meV_per_magnetic_atom": 12.4}, {"order": "spins opposed in half of the Sc–Sc pairs at 3.23 Å and none at 8.80 Å (0.2 μB on Sc)", "energy_meV_per_magnetic_atom": 12.7}]}, "structure": {"cell": {"a": 3.259, "c": 8.666}, "sites": [["Sc", "1a", 0, 0, 0], ["Mg", "1b", 0, 0, 0.5], ["Mg", "2h", 0.5, 0.5, 0.2562]], "relaxed_in": "r²SCAN", "starting_structure": "a calculated one from the Alexandria database"}, "ground_state": {"method": "r²SCAN", "program": "dft", "energy_above_hull_meV_per_atom": 7}, "notes_on_the_results": {"notes": ["By their coarse meshes of k-points, the list's energies can be several meV off.", "The crystal lies 7 meV per atom above another structure of this formula, one from the Materials Project in space group P6_3/mmc.", "The magnetic order is undecided, since the lowest states are too close to rank with confidence. One of them has opposed spins and no net moment, and the values are for another. DFT often gives a metal weak moments that the real one lacks, so this one's may not be real.", "This is the lowest state found from eight collinear starts. The list's distances and energies, per Sc, are from rougher runs with fewer k-points, on the structure to which parallel spins first relaxed. With the two compared states relaxed and with the full k-points, the best other state lies 0.2 meV per Sc higher. The list leaves out the state without moments, which lies at +14.0."]}}